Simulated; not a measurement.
{"step": "Mo(CH3NCH2)* → Mo* + CH3NCH2*", "face": "Mo₃Si(110)", "about": "Part of a network of reactions for the thermal atomic layer deposition of Mo3Si on itself. The slab was cut from the crystal at rev-vdW-DF2's lattice (a = 4.891 Å), and is 6.7 Å thick, with its lowest 44% of atoms held and Si outermost. In rev-vdW-DF2 it had the lowest surface energy of 15 endings of 5 low-index faces that aren't polar, each in its smallest cell, at chemical potentials midway between those of the film's equilibria with its two neighbouring solids. In rev-vdW-DF2's tests of this slab with Cl, CO and an adatom, a finer k-mesh than the energies' moved an energy of adsorption by up to 0.008 eV (0.5%), a wider cell (where the site was the same) by 0.005 eV (0.3%), and more held layers by 0.05 eV (3.1%), where the percentages are of those energies' mean size.", "method": "Plane-wave PAW DFT in our DFT code. rev-vdW-DF2 made the structures and vibrations, from starts that learned potentials proposed, and r²SCAN+rVV10, optB88-vdW and RPBE are single points on those structures. optB88-vdW is close kin to rev-vdW-DF2, so their agreement shows little, and RPBE has no dispersion, so it binds large fragments too weakly. A star marks what is adsorbed. Each fragment is alone in its cell on a clean face, where a film that grows is crowded and rough. Energies are electronic, with no zero-point energy unless they say so. The slab is Mo48Si24, with its lowest 32 atoms held, in a cell of 1.35 nm² by 25 Å, with a dipole correction. Its k-mesh is 2×2 shifted for structures and 3×3 shifted for energies, which are extrapolated from a Gaussian smearing of 0.2 eV. Each energy had a search for lower electronic states. rev-vdW-DF2's also tested for a magnet, and the other methods have spin only where it found one. Wavenumbers are with the slab held still, so by the reduced mass the stretch of a bond to one of its atoms is too low, by up to about half where that atom is much the lighter. Reactants and products are each at their lowest found, and apart, from runs that aren't among those timed here. Atoms count as bonded within 1.22 times the sum of their covalent radii plus 0.1 Å, and hollows of different stacking aren't told apart.", "search": "The learned potential PET-MAD began 18 scans and 40 guesses with the bonds half made, and refined the lowest, which it also tried at 24 other places. Another learned potential climbed from 32 copies of the lowest tops. DFT tried 3 of the lowest paths, and a lower one may exist. Moves between sites and conformers are taken to be faster than the step. One calculator jumped between all these structures, which is the likely cause of any warning on its trajectory's energy.", "known_errors": ["Against 15 barriers of small molecules on Ru, Rh, Ir and NiAl, derived from measurements (three are those of functionals that match molecular beams, one of them RPBE), the mean absolute error was 0.41 eV (46% of the mean size) in rev-vdW-DF2, 0.50 (55%) in r²SCAN+rVV10, 0.35 (39%) in optB88-vdW and 0.16 (18%) in RPBE. On average rev-vdW-DF2 put the 7 from the gas 0.56 eV (77%) too low, the 5 splittings on the surface 0.29 eV (31%) too low and the 3 recombinations 0.28 eV (22%) too high. In rev-vdW-DF2, 29 differences between them of over 0.2 eV (0.87 on average) were 58% off, and 86% had the right sign. So rev-vdW-DF2 missed our pass mark (0.2 eV and 25%, with differences under 50% off and 85% right in sign). RPBE met it. Trends between faces are barely tested. No measured case had a halogen, a precursor or a large ligand, or was on Mo or a silicide.", "In all 26 whole reactions that were checked against tabulated enthalpies (of metal halides, carbonyls and RuO₄), all four methods put the way from the gaseous precursor to the film too far uphill, by a mean 1.6 to 1.9 eV a molecule (47% to 57% of the mean size). Their spread doesn't show this error, and how it's shared among the steps is unknown.", "A random 162 steps were searched again on PET-MAD alone, about three times as hard and from another seed. In rev-vdW-DF2 its top was over 0.1 eV lower (about 14% of a typical barrier) in 24, and that much higher in 11. Only 10 of the lower ones were converged saddles that lead to the products, and those were at most 0.5 eV lower.", "As a test of the program alone, VASP made r²SCAN+rVV10 single points on the same structures for 1099 steps of smaller fragments without spin. Its barriers differed from our DFT code's by a mean 0.004 eV (0.6% of their mean size), and by at most 0.03."], "outcome": "The top is a saddle that was converged on DFT's forces, with a negative curvature along its mode. DFT relaxations from its two sides gave the structures before and after it. Those could stop at 0.05 eV/Å, so either may be a shelf and no true minimum.", "top_above_the_reactants_eV": {"rev-vdW-DF2": 1.09, "r²SCAN+rVV10": 1.17, "optB88-vdW": 1.05, "RPBE": 1.16, "range": "0.12 eV, 11% of their mean size (0.12 eV without RPBE)"}, "reaction_energy_eV": {"rev-vdW-DF2": 0.45, "r²SCAN+rVV10": 0.52, "optB88-vdW": 0.45, "RPBE": 0.58, "range": "0.13 eV, 26% of their mean size (0.07 eV without RPBE)", "signs": "agree"}, "rates": {"about": "By transition-state theory, at kT/h over the highest in free energy of the top and the two sides, with no tunnelling, diffusion or count of equivalent paths. Where two fragments meet, a constant is per site, and is to be multiplied by both coverages. The adsorbate's atoms vibrate harmonically on a rigid slab, with imaginary modes and those under 50 cm⁻¹ raised to that, which understates the entropy of what is loosely bound.", "°C": [200, 300, 400], "forward": {"rev-vdW-DF2_zero_point_change_to_the_top_eV": -0.03, "rev-vdW-DF2_prefactor_over_the_top_at_300_°C_per_s": "4.9e+12", "log10_rate_constant_per_s": {"rev-vdW-DF2": [1.5, 3.4, 4.8], "r²SCAN+rVV10": [0.5, 2.7, 4.2], "optB88-vdW": [1.8, 3.7, 5.1], "RPBE": [0.6, 2.8, 4.2], "range": [1.3, 1.0, 0.9], "range_without_RPBE": [1.3, 1.0, 0.9]}}, "backward": {"rev-vdW-DF2_zero_point_change_to_the_top_eV": -0.04, "rev-vdW-DF2_prefactor_over_the_top_at_300_°C_per_s": "7.5e+12", "log10_rate_constant_per_s": {"rev-vdW-DF2": [6.5, 7.6, 8.4], "r²SCAN+rVV10": [6.2, 7.4, 8.3], "optB88-vdW": [6.9, 7.9, 8.7], "RPBE": [7.0, 8.1, 8.8], "range": [0.8, 0.7, 0.5], "range_without_RPBE": [0.7, 0.5, 0.4]}}}, "in_rev-vdW-DF2": {"apart": {"Mo(CH3NCH2)*": "Mo to 3 Mo and 3 Si; N to 1 Si", "Mo*": "Mo to 3 Mo and 3 Si", "CH3NCH2*": "C to 1 Mo; N to 1 Mo and 1 Si"}, "along_the_path": {"before": {"eV_against_the_top_on_the_structures_mesh": -0.96, "parting_Mo1–N5_Å": 2.1, "bonded": "Mo to 3 Mo and 2 Si; C to 1 Si; N to 1 Mo"}, "top": {"eV_against_the_top_on_the_structures_mesh": 0.0, "parting_Mo1–N5_Å": 2.86, "bonded": "Mo to 4 Mo and 2 Si; C to 1 Si; N to 1 Mo"}, "after": {"eV_against_the_top_on_the_structures_mesh": -0.29, "parting_Mo1–N5_Å": 3.98, "bonded": "Mo to 3 Mo and 3 Si; C to 1 Si; N to 1 Mo"}}, "at_the_top": {"bonds_to_the_slab_Å": {"Mo1–Si(s)": [2.48, 2.48], "Mo1–Mo(s)": [2.53, 2.57, 3.01, 3.43], "C2–Si(s)": [1.95], "N5–Mo(s)": [2.07]}, "own_bonds_Å": {"C2–H3": 1.11, "C2–H4": 1.11, "C2–N5": 1.47, "N5–C6": 1.46, "C6–H7": 1.11, "C6–H8": 1.11, "C6–H9": 1.1}, "bader_charge_e": -0.73, "bader_charges_e": {"Mo1": 0.23, "C2": -0.29, "H3": 0.02, "H4": 0.03, "N5": -1.05, "C6": 0.32, "H7": -0.0, "H8": 0.02, "H9": 0.0}, "work_function_eV": {"clean": 4.7, "with_it": 4.25}, "d_band_centre_of_the_bonded_atoms_when_clean_eV": -0.34, "largest_move_of_a_slab_atom_Å": 0.23, "wavenumbers_cm-1": "80i 91 122 140 176 188 198 273 287 391 590 668 884 1056 1064 1089 1142 1182 1367 1384 1417 1428 2863 2870 2919 2924 2964", "structure_Å": "Mo1 0.00 0.00 0.81; C2 -1.73 3.34 1.76; H3 -1.65 4.14 2.52; H4 -2.47 2.58 2.09; N5 -0.41 2.74 1.52; C6 0.41 2.74 2.73; H7 -0.14 2.29 3.57; H8 0.68 3.78 3.01; H9 1.35 2.19 2.56; Mo(s) -0.31 0.62 -1.62; Mo(s) 1.72 -0.81 -1.53; Mo(s) 0.07 3.18 -0.45; Mo(s) -0.70 -2.07 -0.54; Si(s) 1.92 1.36 0.03; Si(s) -2.38 -0.10 0.12; Si(s) -2.37 4.16 0.10"}}, "run_times": ["a search for a fragment's poses with the learned potential PET-MAD (81 atoms): 730 s on 16 vCPUs (AMD EPYC).", "a search for a step's saddles with the learned potential PET-MAD (81 atoms): 1,068 s on 16 vCPUs (AMD EPYC).", "rev-vdW-DF2 search for a saddle and its ends in our DFT code, with the learned potential PET-MAD choosing the steps, 2 runs (81 atoms): 679 to 1,467 s each on 16 vCPUs (AMD EPYC, Intel Xeon).", "rev-vdW-DF2 relaxation of a slab in our DFT code (72 atoms): 31 s on 16 vCPUs (AMD EPYC).", "rev-vdW-DF2 single point on a slab in our DFT code, with a search for lower electronic states, 3 runs (72 to 81 atoms): 15 to 253 s each on 16 vCPUs (AMD EPYC).", "r²SCAN+rVV10 single point on a slab in our DFT code, with a search for lower electronic states, 2 runs (72 to 81 atoms): 108 to 131 s each on 16 vCPUs (AMD EPYC).", "optB88-vdW single point on a slab in our DFT code, with a search for lower electronic states, 2 runs (72 to 81 atoms): 43 to 114 s each on 16 vCPUs (AMD EPYC, Intel Xeon).", "RPBE single point on a slab in our DFT code, with a search for lower electronic states, 2 runs (72 to 81 atoms): 35 to 39 s each on 16 vCPUs (AMD EPYC).", "searches for saddles and their ends with a learned potential, and not DFT (81 atoms): 27 s on one shared H100.", "rev-vdW-DF2 force constants of an adsorbate by finite differences in our DFT code, 2 runs (81 atoms): 378 to 638 s each on 16 vCPUs (AMD EPYC, Intel Xeon)."]}